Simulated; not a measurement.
{"title": "Selective deposition: a molecule's loss from a full layer of BuSH [butanethiol] on amorphous HfO₂ with 6.7 OH per nm², by heat", "notation": "A star marks what is bound to the surface. Where an atom or a bond is called the face's, it may be the layer's.", "scope": "Only a few sorts of loss were searched, and “the by-product” is whatever leaves the layer. The molecule's going back as it came isn't among them. A step that takes a proton of the face's was tried only for a molecule with one nearby. No other isomer of what leaves was searched.", "series": [{"series": "Selective deposition: a molecule's loss from a layer of BuSH [butanethiol] on each surface, by heat", "what_changes": "the surface"}, {"series": "Selective deposition: a molecule's loss from a layer of each inhibitor on amorphous HfO₂ with 6.7 OH per nm², by heat", "what_changes": "the inhibitor"}], "method": {"slab": "The slab was cut from a glass that the learned potential PET-MAD-S 1.6 quenched from the melt, and that r²SCAN+rVV10 relaxed to zero stress. Its lower part is held, and carries three split water molecules. That potential placed the water, and annealed the slab, and r²SCAN+rVV10 then chose among several forms. It carries a layer of C₄H₉S from BuSH, held by S–Hf bonds, in place of some of the face's OH (BuSH + OH* → C₄H₉S* + H₂O), with 4 in the cell, or 3.3 per nm². Learned potentials proposed that packing, and it's full by our own criterion. For each sort of loss up to three molecules were tried, from the half that the potential finds better held (or the nearest pairs, for a disulfide), and the easiest is given. A weaker one may go sooner, and the last ones later. For this record DFT relaxed all but the 49 held atoms of the slab's 153 (Hf₂₈C₁₆H₄₆S₄O₅₉), in a periodic cell of 11.05 by 10.82 Å at 92° (1.19 nm²) that is 32.5 Å high.", "dft": "Plane-wave PAW DFT, with a cutoff of 540 eV (around which the plane waves fade out), the Γ point alone, Gaussian smearing of 0.01 eV and a dipole correction. Each gas is one molecule in a box, at the same cutoff. Structures were converged on r²SCAN+rVV10's own forces, to 0.03 eV/Å unless a doubt says otherwise, by our optimiser, in which a learned potential only chooses the next point. Each energy is then a single point with a search for lower electronic states, magnetic ones included. The values in HSE06-D3(BJ), optB88-vdW, rev-vdW-DF2 and ωB97M-V are such single points on r²SCAN+rVV10's structures, and not those methods' own minima or saddles.", "search_for_reactions": "The sorts of reaction were chosen by rule, from the molecule's groups and the face's sites. Each was searched with the potential PET-MAD (PET-MAD-S 1.6, learned from r²SCAN without spin), with D3(BJ) added, from many conformers at a few sites of each kind, by climbing from half-made bonds and by driving them. DFT followed the likeliest paths of the likeliest sorts, going by their tops and by how firmly their products are held. A product is its own path's, and a lower one may lie at another site. A saddle has a negative curvature in DFT, and was followed down on both sides. No barrier was searched for between the layer and a path's own start. A lower path, or another reaction altogether, may exist.", "warnings": "The optimiser's points go through the program's interface for dynamics, which can warn of a trajectory's energy whenever the search jumps to an unrelated structure. A real change of electronic state at a given structure shows against its single point, and is then listed as a doubt.", "states": "All of these are r²SCAN+rVV10's, unless a key names another method. An atom's number is its place in the cell, and a bonded neighbour is any atom within about 1.3 times the sum of the covalent radii, which at a saddle can be a mere contact. Energies count from the surface before the step, with any arriving gas far away. An imaginary wavenumber is from DFT's curvature along a direction that the optimiser's model gave, so its size is a lower limit. A slab's gap and edges are those of the whole thin slab at its k-points, surface states and underside included, so they aren't the material's own. Where a molecule has no bound empty level, its LUMO is a state of its box. The dipole is the whole cell's, and is positive where its positive end is on top. Lists of vibrations hold the other atoms still, and so can give a smaller imaginary one. Positions are those of the molecule and the atoms that hold it, with the vacuum along +z."}, "known_errors": ["This method's transition states missed our check against measurements: r²SCAN+rVV10 put 18 of 19, mostly of small molecules on silicon and metals, lower against the gas than experiments do, and was off by 0.38 eV on average (76% of their mean size, or 3.7 decades in a rate at 250 °C), and rev-vdW-DF2 by 0.30 eV (59%). A second check judged r²SCAN+rVV10's mean errors by pass marks that we fixed beforehand. Its measurements are mostly of small molecules, and its desorptions mostly of weakly bound ones, near 200 K. The 55 free-energy barriers to desorption from metals were 22% off, mostly too high, which passes, but is no better than guessing one value for all (rev-vdW-DF2 was 30% off, mostly too low, and misses). Without Au and Ag r²SCAN+rVV10's error is 32%, which would miss. The 31 on bare oxides and graphite were 18% off, which passes (rev-vdW-DF2 was 29% off, and misses). The 20 prefactors of desorption were 1.5 decades off, mostly too high, which only just passes, but is no better than guessing one value for all. The 16 free-energy barriers to a first reaction on metals were 26% off, mostly too low, which misses (rev-vdW-DF2 was 26% off, mostly too low, and misses). The 14 free-energy barriers to a layer's decomposition on metals were 51% off, mostly too high, which misses, and is no better than guessing one value for all (rev-vdW-DF2 was 50% off, and misses). The worst was four times too high, in a perfect layer that left its fragments no free site, and 3 more layers gave no value. The 10 chances that a precursor reacts at a collision were 4.2 decades off, too high in 8, which misses, and is no better than guessing one value for all (rev-vdW-DF2 was 4.0 decades off, too high in 8, and misses). About half of those references are our estimates from the dose that saturates a face, whereas the calculation is for its best site. The 12 chances that H₂ or CH₄ reacts at a collision with a metal were 1.6 decades off, too high in 12, which passes (rev-vdW-DF2 was 1.0 decades off, too high in 10, and passes). The 43 full layers' densities were 27% off, which misses. On metals the outcome was right for 42 of 43 molecules that react on heating, and 18 of 27 that leave whole, which misses. Another 5 of its slowest cases hadn't ended. No rate was checked for a precursor of Mo, Ru or Hf, on a native oxide, or for any precursor on a layer.", "Outside the rates, energies are electronic ones, extrapolated to no smearing, with no zero-point, thermal or entropy terms and no spin–orbit coupling. They hold for this slab and coverage, and the slab's size wasn't varied for this case.", "The layer is one small, perfect patch, and its neighbours' rearranging adds noise to every energy. A molecule beside a gap, a step or an earlier loss may go much sooner. One that has made further bonds to the face or to its neighbours, which this layer leaves out, may go much later.", "These are calculated steps on ideal slabs, and no forecast of whether or where a film grows, even where the methods agree. A rule that we built on such steps called 22 of 50 published cases of selective deposition rightly (44%), where always saying “no selectivity” gets 25."], "doubts": ["This is one patch of 1.2 nm² of one glass, whose sites differ from each other and from other patches'.", "Some of these results are doubtful; see the notes after them."], "reactions": [{"sort": "leaving with a proton of the face's", "equation": "C₄H₉S* + H* → BuSH", "reacting_bonds": {"where_the_path's_search_began": "with the proton of an OH bonded to two Hf, for the first molecule that was tried", "bonds_to_form": ["H93–S116"], "bonds_to_break": ["O92–H93"], "bonds_free_to_break_or_stay": ["S116–Hf64", "S116–Hf74"]}, "outcome": "One saddle was found on the path.", "values": [{"quantity": "energy of the highest saddle, from the surface before it", "eV": {"r²SCAN+rVV10": 0.96, "HSE06-D3(BJ)": 1.06, "optB88-vdW": 0.87, "rev-vdW-DF2": 0.87, "ωB97M-V": 1.11}, "agreement": "The slab's 5 methods with dispersion agree on the sign, and span 0.24 eV, or 25% of r²SCAN+rVV10's value."}, {"quantity": "reaction energy with all the products on the surface, from the surface before it", "eV": {"r²SCAN+rVV10": 0.95, "HSE06-D3(BJ)": 1.05, "optB88-vdW": 0.87, "rev-vdW-DF2": 0.87, "ωB97M-V": 1.05}, "agreement": "The slab's 5 methods with dispersion agree on the sign, and span 0.18 eV, or 19% of r²SCAN+rVV10's value."}, {"quantity": "reaction energy with the by-product in the gas, from the surface before it", "eV": {"r²SCAN+rVV10": 2.36, "HSE06-D3(BJ)": 2.6, "optB88-vdW": 2.41, "rev-vdW-DF2": 2.21, "ωB97M-V": 2.51}, "agreement": "The slab's 5 methods with dispersion agree on the sign, and span 0.39 eV, or 17% of r²SCAN+rVV10's value."}, {"quantity": "desorption energy of the by-product, which includes the surface's relaxation afterwards, with no barrier searched for", "eV": {"r²SCAN+rVV10": 1.41, "HSE06-D3(BJ)": 1.55, "optB88-vdW": 1.54, "rev-vdW-DF2": 1.35, "ωB97M-V": 1.46}, "agreement": "The slab's 5 methods with dispersion agree on the sign, and span 0.20 eV, or 14% of r²SCAN+rVV10's value."}], "states": [{"state": "the path's start", "is": "a minimum", "energy_eV": 0.06, "lengths_Å": {"H93–S116": 2.52, "O92–H93": 0.97, "S116–Hf64": 2.64, "S116–Hf74": 2.71}}, {"state": "the saddle", "is": "a saddle", "energy_eV": 0.96, "lengths_Å": {"H93–S116": 1.44, "O92–H93": 1.62, "S116–Hf64": 2.75, "S116–Hf74": 3.1}, "angles_deg": {"O92–H93–S116": 169, "Hf64–S116–H93": 89, "Hf74–S116–H93": 138}, "imaginary_wavenumber_per_cm": 110, "bonded_neighbours_Å": {"Hf64": "O57 2.06, O58 2.10, O75 2.13, O46 2.20, O68 2.21, O81 2.23, S116 2.75", "Hf74": "O51 1.96, O66 2.02, O58 2.07, O72 2.15, O94 2.20, S130 2.86, S116 3.10", "O92": "Hf82 2.00, Hf55 2.04", "H93": "S116 1.44", "S116": "H93 1.44, C115 1.83, Hf64 2.75, Hf74 3.10"}, "bader_charges_e": {"Hf64": 2.67, "Hf74": 2.67, "O92": -1.26, "H93": 0.29, "S116": -0.39}, "gap_eV": {"r²SCAN+rVV10": 3.72, "HSE06-D3(BJ)": 4.61}, "dipole_e_Å": 0.22}, {"state": "the path's end", "is": "a minimum", "energy_eV": 0.95, "lengths_Å": {"H93–S116": 1.38, "O92–H93": 1.94, "S116–Hf64": 2.79, "S116–Hf74": 3.05}, "bonded_neighbours_Å": {"Hf64": "O57 2.06, O58 2.09, O75 2.14, O46 2.19, O68 2.20, O81 2.22, S116 2.79", "Hf74": "O51 1.95, O66 2.02, O58 2.07, O72 2.14, O94 2.20, S130 2.85, S116 3.05", "O92": "Hf82 1.98, Hf55 2.01", "H93": "S116 1.38", "S116": "H93 1.38, C115 1.83, Hf64 2.79, Hf74 3.05"}, "bader_charges_e": {"Hf64": 2.67, "Hf74": 2.67, "O92": -1.27, "H93": 0.17, "S116": -0.27}, "gap_eV": {"r²SCAN+rVV10": 3.7, "HSE06-D3(BJ)": 4.59}, "dipole_e_Å": 0.23}, {"state": "the surface after the step", "is": "a minimum", "bonded_neighbours_Å": {"Hf64": "O57 2.05, O58 2.07, O75 2.13, O46 2.15, O81 2.16, O68 2.20", "Hf74": "O51 1.95, O66 2.01, O58 2.08, O72 2.12, O94 2.18, S130 2.76", "O92": "Hf82 1.95, Hf55 1.98"}, "bader_charges_e": {"Hf64": 2.69, "Hf74": 2.66, "O92": -1.25}, "gap_eV": {"r²SCAN+rVV10": 3.47, "HSE06-D3(BJ)": 4.35}, "band_edges_from_the_vacuum_eV": {"r²SCAN+rVV10": {"highest_filled": -5.61, "lowest_empty": -2.14}, "HSE06-D3(BJ)": {"highest_filled": -6.09, "lowest_empty": -1.74}}, "dipole_e_Å": 0.03}, {"state": "the leaving gas", "is": "a molecule of C₄H₁₀S", "lengths_Å": {"H93–S116": 1.34}, "bonded_neighbours_Å": {"H93": "S116 1.34", "S116": "H93 1.34, C115 1.82"}, "bader_charges_e": {"H93": -0.06, "S116": 0.0}, "homo_lumo_gap_eV": {"r²SCAN+rVV10": 5.38, "HSE06-D3(BJ)": 5.77}}], "vibrations_at_its_top": {"method": "r²SCAN+rVV10, harmonic, with imaginary wavenumbers written as negative", "moving_atoms": "C4H10OS", "zero_point_energy_less_the_reactants_eV": -0.1, "wavenumbers_per_cm": [3103, 3098, 3084, 3078, 3042, 3023, 3014, 3013, 2981, 1528, 1498, 1490, 1483, 1470, 1458, 1400, 1373, 1329, 1324, 1299, 1253, 1225, 1129, 1100, 1064, 1044, 1013, 925, 902, 808, 776, 730, 719, 543, 460, 400, 348, 250, 247, 212, 186, 143, 133, 86, 58, 52, 33, -53]}, "positions_Å": {"the saddle": "O46 2.80 10.19 12.59; O51 3.49 13.58 14.51; Hf55 4.16 16.49 16.93; O57 0.42 9.90 13.69; O58 4.10 10.97 14.68; Hf64 2.21 10.07 14.70; O66 6.18 12.77 15.05; O68 3.04 8.07 14.26; O72 4.99 14.47 16.78; Hf74 4.37 12.58 15.95; O75 1.28 11.95 15.07; O81 0.91 8.62 15.80; Hf82 1.93 6.82 15.48; O92 3.06 7.14 17.10; H93 3.08 8.74 17.35; O94 2.58 13.39 16.95; C112 -1.11 8.25 20.14; C113 -0.47 9.52 19.59; C114 0.88 9.24 18.94; C115 1.40 10.47 18.22; S116 2.98 10.18 17.34; H117 -1.36 7.57 19.33; H118 -0.43 7.73 20.82; H119 -2.03 8.47 20.68; H120 -0.35 10.26 20.40; H121 -1.14 9.99 18.86; H122 1.60 8.90 19.69; H123 0.77 8.43 18.22; H124 1.60 11.29 18.90; H125 0.68 10.82 17.47; S130 6.43 11.25 17.42", "the surface after the step": "O46 2.80 10.19 12.61; O51 3.48 13.55 14.47; Hf55 4.16 16.44 16.91; O57 0.40 9.89 13.68; O58 4.06 10.92 14.77; Hf64 2.19 10.04 14.66; O66 6.17 12.75 14.99; O68 3.06 8.06 14.26; O72 5.05 14.47 16.72; Hf74 4.40 12.62 15.92; O75 1.29 11.92 15.09; O81 0.98 8.67 15.80; Hf82 1.97 6.81 15.52; O92 3.04 6.99 17.14; O94 2.63 13.41 16.91; S130 6.26 11.21 17.40"}}, {"sort": "loss of an alkene", "equation": "C₄H₉S* → C₄H₈ + S* + H*", "reacting_bonds": {"where_the_path's_search_began": "with a hydrogen going to an O atom bonded to three Hf, for the first molecule that was tried", "bonds_to_form": ["H123–O81"], "bonds_to_break": ["S116–C115", "C114–H123"]}, "outcome": "One saddle was found on the path.", "values": [{"quantity": "energy of the highest saddle, from the surface before it", "eV": {"r²SCAN+rVV10": 2.1, "HSE06-D3(BJ)": 2.27, "optB88-vdW": 2.03, "rev-vdW-DF2": 2.03, "ωB97M-V": 2.48}, "agreement": "The slab's 5 methods with dispersion agree on the sign, and span 0.45 eV, or 21% of r²SCAN+rVV10's value."}, {"quantity": "reaction energy with all the products on the surface, from the surface before it", "eV": {"r²SCAN+rVV10": 1.08, "HSE06-D3(BJ)": 1.11, "optB88-vdW": 1.06, "rev-vdW-DF2": 1.1, "ωB97M-V": 1.06}, "agreement": "The slab's 5 methods with dispersion agree on the sign, and span 0.05 eV, or 5% of r²SCAN+rVV10's value."}, {"quantity": "reaction energy with the by-product in the gas, from the surface before it", "eV": {"r²SCAN+rVV10": 1.79, "HSE06-D3(BJ)": 1.93, "optB88-vdW": 1.97, "rev-vdW-DF2": 1.78, "ωB97M-V": 1.86}, "agreement": "The slab's 5 methods with dispersion agree on the sign, and span 0.19 eV, or 11% of r²SCAN+rVV10's value."}, {"quantity": "desorption energy of the by-product, which includes the surface's relaxation afterwards, with no barrier searched for", "eV": {"r²SCAN+rVV10": 0.71, "HSE06-D3(BJ)": 0.82, "optB88-vdW": 0.91, "rev-vdW-DF2": 0.68, "ωB97M-V": 0.8}, "agreement": "The slab's 5 methods with dispersion agree on the sign, and span 0.23 eV, or 32% of r²SCAN+rVV10's value."}], "states": [{"state": "the saddle", "is": "a saddle", "energy_eV": 2.1, "lengths_Å": {"H123–O81": 1.22, "S116–C115": 2.45, "C114–H123": 1.4}, "angles_deg": {"C114–H123–O81": 174}, "imaginary_wavenumber_per_cm": 1181, "bonded_neighbours_Å": {"O81": "H123 1.22, Hf82 2.16, Hf69 2.20, Hf64 2.42", "C114": "H122 1.09, H123 1.40, C115 1.39, C113 1.52", "C115": "H124 1.08, H125 1.08, C114 1.39", "S116": "Hf64 2.53, Hf74 2.66", "H123": "O81 1.22, C114 1.40"}, "bader_charges_e": {"O81": -1.31, "C114": -0.14, "C115": -0.01, "S116": -1.02, "H123": 0.46}, "gap_eV": {"r²SCAN+rVV10": 2.98, "HSE06-D3(BJ)": 3.71}, "dipole_e_Å": 0.19}, {"state": "the path's end", "is": "a minimum", "energy_eV": 1.08, "lengths_Å": {"H123–O81": 0.97, "S116–C115": 4.01, "C114–H123": 2.43}, "bonded_neighbours_Å": {"O81": "H123 0.97, Hf82 2.21, Hf69 2.23, Hf64 2.49", "C114": "H122 1.09, C115 1.33, C113 1.50", "C115": "H124 1.08, H125 1.09, C114 1.33", "S116": "Hf64 2.49, Hf74 2.63", "H123": "O81 0.97"}, "bader_charges_e": {"O81": -1.34, "C114": -0.06, "C115": -0.08, "S116": -1.18, "H123": 0.61}, "gap_eV": {"r²SCAN+rVV10": 3.17, "HSE06-D3(BJ)": 3.96}, "dipole_e_Å": 0.11}, {"state": "the surface after the step", "is": "a minimum", "lengths_Å": {"H123–O81": 0.97}, "bonded_neighbours_Å": {"O81": "H123 0.97, Hf82 2.21, Hf69 2.24, Hf64 2.54", "S116": "Hf64 2.49, Hf74 2.66", "H123": "O81 0.97"}, "bader_charges_e": {"O81": -1.34, "S116": -1.19, "H123": 0.61}, "gap_eV": {"r²SCAN+rVV10": 3.23, "HSE06-D3(BJ)": 4.03}, "band_edges_from_the_vacuum_eV": {"r²SCAN+rVV10": {"highest_filled": -5.34, "lowest_empty": -2.1}, "HSE06-D3(BJ)": {"highest_filled": -5.77, "lowest_empty": -1.73}}, "dipole_e_Å": 0.06}]}], "notes_on_the_results": {"doubts": ["The layer is crowded, in that its weakest molecule gains 0.3 eV less than a lone one in r²SCAN+rVV10. Any one molecule's loss can relieve that, so a fast loss may only thin the layer."]}, "run_times": ["r²SCAN+rVV10 relaxation, with the learned potential PET-MAD choosing the steps, 3 runs (138 to 153 atoms): 97 to 220 s each on 16 vCPUs (AMD EPYC, Intel Xeon).", "r²SCAN+rVV10 single point, with a search for lower electronic states, 10 runs (138 to 153 atoms): 107 to 349 s each on 16 vCPUs (AMD EPYC).", "search for the step's paths with the learned potential PET-MAD and D3(BJ), 2 runs (153 atoms): 2,046 to 3,604 s each on 32 vCPUs (AMD EPYC).", "r²SCAN+rVV10 search for saddles and their ends in the DFT code, with the learned potential PET-MAD choosing the steps, 2 runs (153 atoms): 1,662 to 1,671 s each on 16 vCPUs (AMD EPYC).", "r²SCAN+rVV10 relaxation of a molecule in the DFT code, with the learned potential PET-MAD choosing the steps, 2 runs (12 to 15 atoms): 25 to 58 s each on 8 vCPUs (AMD EPYC).", "r²SCAN+rVV10 single point of a molecule in the DFT code, with a search for lower electronic states, 2 runs (12 to 15 atoms): 37 to 47 s each on 8 vCPUs (AMD EPYC).", "rev-vdW-DF2 single point of a molecule in the DFT code, with a search for lower electronic states, 2 runs (12 to 15 atoms): 26 to 31 s each on 8 vCPUs (AMD EPYC).", "optB88-vdW single point of a molecule in the DFT code, with a search for lower electronic states, 2 runs (12 to 15 atoms): 21 to 32 s each on 8 vCPUs (AMD EPYC).", "HSE06-D3(BJ) single point of a molecule in the DFT code, with a search for lower electronic states, 2 runs (12 to 15 atoms): 23 to 41 s each on 8 vCPUs (AMD EPYC).", "ωB97M-V single point of a molecule in the DFT code, with a search for lower electronic states, 2 runs (12 to 15 atoms): 108 to 112 s each on 8 vCPUs (AMD EPYC).", "rev-vdW-DF2 single point, with a search for lower electronic states (153 atoms): 107 s on 16 vCPUs (AMD EPYC).", "optB88-vdW single point, with a search for lower electronic states (153 atoms): 91 s on 16 vCPUs (AMD EPYC).", "HSE06-D3(BJ) single point, with a search for lower electronic states (153 atoms): 27 s on one H200.", "ωB97M-V single point, with a search for lower electronic states (153 atoms): 58 s on one H200.", "rev-vdW-DF2 single points on 3 structures in the DFT code, with a search for lower electronic states, 2 runs (153 atoms): 210 to 253 s each on 16 vCPUs (AMD EPYC).", "optB88-vdW single points on 3 structures in the DFT code, with a search for lower electronic states, 2 runs (153 atoms): 280 to 343 s each on 16 vCPUs (AMD EPYC).", "HSE06-D3(BJ) single points on 3 structures in the DFT code, with a search for lower electronic states, 2 runs (153 atoms): 58 to 62 s each on one H200.", "ωB97M-V single points on 3 structures in the DFT code, with a search for lower electronic states, 2 runs (153 atoms): 154 to 177 s each on one H200.", "r²SCAN+rVV10 force constants by finite differences in the DFT code, 7 runs (138 to 153 atoms): 175 to 1,128 s each on 16 vCPUs (AMD EPYC, Intel Xeon).", "r²SCAN+rVV10 force constants by finite differences in the DFT code (15 atoms): 595 s on 8 vCPUs (AMD EPYC)."]}